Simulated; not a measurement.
{"formula": "Ga3AlCl6", "space_group": "Cmc2_1", "property": "Bader charges", "method": {"name": "r²SCAN+rVV10, with Bader's analysis of the density", "program": "our DFT code", "known_error": "In our tests on over 100 crystals, our DFT code's and VASP's mean charges of an element differed by 0.01 e in the median, and by about 0.3 e at most, in perchlorates, where our DFT code's match a calculation with all the electrons."}, "notes": ["Sites are numbered by element in the order of the structure's list, and are given only where an element's atoms differ by 0.05 e or more.", "A Bader charge is not an oxidation state: in a salt it's usually smaller, and in an alloy it also counts how the atoms share the space.", "Our own script averages the atoms' charges, and gives any maximum of the density on a bond between two like atoms of a non-metal or metalloid to those atoms.", "The remaining notes are on the crystal's structure and ground state.", "The gap of a halide in r²SCAN+rVV10 is typically 25 to 35% too narrow, by our tests."], "caution": "The crystal's structure or ground state is in some doubt; see the notes after the results.", "structure": {"cell": {"a": 10.66, "b": 15.321, "c": 6.853}, "sites": [["Ga", "4a", 0, 0.0887, 0], ["Ga", "8b", 0.1771, 0.4151, 0.0471], ["Al", "4a", 0, 0.2799, 0.5796], ["Cl", "4a", 0, 0.2389, 0.2829], ["Cl", "4a", 0, 0.4211, 0.5808], ["Cl", "8b", 0.1637, 0.2349, 0.7317], ["Cl", "8b", 0.1807, 0.0213, 0.2722]], "relaxed_in": "r²SCAN+rVV10", "starting_structure": "a calculated one from the Alexandria database"}, "values": {"mean_charges_e": {"Ga": 0.75, "Al": 2.46, "Cl": -0.79}, "charges_of_unlike_sites_e": {"Cl1": -0.83, "Cl2": -0.84, "Cl3": -0.82, "Cl4": -0.7}, "mean_basin_volumes_Å3": {"Ga": 25.0, "Al": 4.5, "Cl": 32.9}}, "ground_state": {"method": "r²SCAN+rVV10", "program": "our DFT code", "energy_above_hull_meV_per_atom": 117, "magnetic_order": "none"}, "notes_on_the_results": {"notes": ["The remaining notes are on the crystal's structure and ground state.", "The crystal's relaxation moved far from the starting structure."]}, "run_times": {"this_property": ["Our DFT code, r²SCAN+rVV10 single point with Bader charges (20 atoms, 72 k-points): 23 s on 16 vCPUs (Intel Xeon)."]}}